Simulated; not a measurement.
{"material": "amorphous SiO₂/largely crystalline HfO₂ with an oxide layer of 50% Al and 50% P", "family": "dipole layers between amorphous silica and largely crystalline hafnia", "design": {"dopant": "P", "codopant": "Al", "share": 50}, "added_cations_1e14_per_cm2": {"Al": 3.63, "P": 3.63}, "method": "Learned potentials made this structure. NEP89 quenched the two films, and PET-MAD relaxed them, and then, with every mass set to 25 u, melted the middle of the stack at 5000 K, held it at 3200 K for 4.5 ps, cooled it to 1400 K in 9 ps and then to 100 K, and relaxed it. r²SCAN at 500 eV (PAW, Γ point, dipole correction) then relaxed it for up to 12 steps, towards 0.12 eV/Å. Atoms tagged 0 stayed where the potentials put them, and those tagged 2 moved as one body. The undoped stacks' and crystalline oxides' values were calculated beforehand in the DFT code, with the same PAW files. A threshold shift is the vacuum step of a blank, which is the same stack with a layer of HfO₂, less this stack's. In trials with P alone, no chain of bonds joined the silica to the hafnia in 3 of 16 cells. The shift of such a cell is that of two separate faces with the oxide between them, and not of a bonded gate stack.", "check_against_measurements": "This method missed its check: for six elements, differences between mean shifts were 0.32 V off, where 0.25 was allowed and predicting no change gives 0.44. That supports a large change's direction, and not its size. The other quantities are unchecked. Measured with Al alone, in other stacks: +40 mV for each 10¹⁴/cm² (Suarez-Segovia et al., IEEE Electron Device Letters), and +0.12 V for 0.56 nm of its oxide (Zheng et al., IEEE Transactions on Electron Devices, 2022). No measured shift was compared for P.", "limits": "There is no silicon channel, gate metal or fixed charge, and the layer was put at the interface by hand. The potentials have no explicit long-range electrostatics. PET-MAD's energies favour large dipoles more than r²SCAN's do, so it probably exaggerates differences between layers. The slab's free faces can set its gap. The melt's height is fixed by an assumed volume for each oxide, which the added thickness mostly repeats.", "note": "This is one small glass. Its step scatters from glass to glass by 0.6 to 1.2 V, depending on the layer, so only the mean of many is a prediction. A state's shares are as the DFT code divides it among the atoms, and another division would give other shares.", "zero_of_the_shifts": "The blank only adds HfO₂ to HfO₂, which should shift nothing, yet its vacuum step lies 0.26 ± 0.05 V from that of the stack with no layer, for an unknown cause. So the zero of these shifts is unsure by about that much, and those from the blank were mostly more negative than the measured ones. This layer's mean shift is negative from the blank and positive from the stack with no layer, so the calculation doesn't show which way it moves a threshold.", "threshold_shift_of_all_cells_V": {"mean": -0.025, "standard_error": 0.11, "cells": 124, "mean_from_the_stack_with_no_layer": 0.246}, "r2SCAN": {"vacuum_step_hafnia_less_silica_eV": 0.146, "slab_gap_eV": 4.064, "highest_filled_state_shares": {"Si": 0.0, "O": 0.96, "Hf": 0.04, "Al": 0.0, "P": 0.0}, "lowest_empty_state_shares": {"Si": 0.19, "O": 0.63, "Hf": 0.15, "Al": 0.02, "P": 0.01}, "threshold_shift_V": -1.108, "largest_force_left_eV_per_angstrom": 0.07, "dopants": {"Al": {"effective_coordination_number": 3.89, "oxygen_bond_angstrom": 1.763, "share_of_its_oxygens_on_Si": 0.27, "share_of_its_oxygens_on_Hf": 0.4}, "P": {"effective_coordination_number": 3.91, "oxygen_bond_angstrom": 1.535, "share_of_its_oxygens_on_Si": 0.06, "share_of_its_oxygens_on_Hf": 0.56}}, "Si_O_Si_bridges": 46, "oxygens_on_one_Si": 4, "O_O_bonds": 0}, "structure_from_the_learned_potentials": {"cell_angstrom": [10.5, 10.5, 29.0], "elements": "Si O Si O O Si Si O Si O O O O Si O Si O O O O Si O Si O O Si Si Si O O O O Si O O Si O O O Si O O O Si O Si O O O O O O O Si Si O O O O O O O Si Si Si O Si O O Si O O Hf Hf Hf Hf Hf O O O Hf Hf O Hf Hf O O O O O O Hf O O O O O O Hf Hf O Hf O O O O O O Hf O O O Hf O Hf O Hf Hf O O O O O Hf O Hf O O O O O Hf Hf O Hf Hf O O O O O O O O Al Al P O O O O O P O Al O O O O P O O O O P Al O O", "tags": "111100101001000000000101111000010101001010100010101100110001111111110011222122222111221121121212111112121112121222121121221212121221122121112122111111111111111111111111", "positions_angstrom": [[7.152, 4.793, 8.818], [4.834, 2.958, 11.703], [0.859, 2.024, 10.783], [1.898, 9.89, 12.695], [0.617, 8.298, 5.519], [5.634, 7.336, 8.2], [5.548, 4.361, 11.195], [6.863, 6.361, 8.65], [9.685, 8.258, 11.321], [8.092, 10.269, 7.596], [0.619, 5.64, 5.655], [4.839, 7.727, 9.568], [3.835, 1.949, 5.029], [0.667, 4.243, 6.485], [4.625, 6.351, 7.374], [8.202, 0.136, 6.001], [4.425, 3.103, 7.27], [7.179, 9.641, 5.189], [0.771, 4.534, 8.084], [8.822, 2.155, 8.23], [4.677, 1.736, 8.109], [5.902, 4.112, 9.618], [8.435, 2.931, 6.863], [2.264, 9.632, 9.949], [6.926, 4.891, 11.916], [3.847, 6.784, 10.446], [3.861, 1.762, 11.106], [1.352, 7.004, 6.115], [7.817, 1.752, 5.878], [5.42, 7.312, 5.028], [9.778, 3.491, 6.163], [10.242, 9.017, 9.941], [3.579, 0.453, 5.672], [10.119, 1.414, 11.617], [2.006, 3.444, 6.052], [2.881, 9.626, 11.453], [9.753, 10.49, 5.521], [1.272, 7.04, 7.749], [7.392, 5.346, 15.762], [5.799, 8.831, 5.594], [4.146, 0.174, 11.516], [2.869, 7.014, 5.567], [2.298, 1.904, 11.549], [7.788, 0.97, 8.644], [6.238, 1.427, 8.433], [0.658, 9.84, 6.017], [8.42, 4.771, 9.818], [2.009, 0.063, 5.462], [0.38, 6.073, 10.158], [0.725, 9.852, 7.626], [7.972, 0.624, 10.209], [8.502, 7.122, 11.145], [3.978, 0.544, 7.25], [3.627, 3.347, 5.875], [0.531, 5.014, 11.426], [0.774, 1.121, 9.438], [5.976, 8.555, 7.187], [4.214, 4.76, 5.276], [7.401, 4.099, 7.386], [1.742, 5.462, 12.376], [0.349, 7.748, 12.288], [3.902, 1.878, 9.506], [8.325, 5.495, 11.29], [1.307, 5.877, 8.86], [8.757, 0.543, 11.612], [4.565, 5.654, 11.34], [0.845, 9.996, 9.222], [9.586, 4.985, 12.172], [4.566, 9.791, 5.111], [4.319, 6.324, 5.771], [0.708, 3.607, 10.648], [2.805, 5.986, 9.506], [6.849, 4.352, 22.441], [9.437, 2.598, 23.539], [4.186, 9.601, 23.532], [8.42, 0.738, 17.406], [9.439, 9.598, 23.537], [8.29, 0.852, 23.965], [5.44, 6.099, 21.956], [2.718, 6.101, 22.152], [1.603, 4.352, 22.443], [5.29, 5.919, 19.812], [4.217, 4.382, 20.41], [7.811, 3.449, 18.886], [9.436, 6.097, 23.538], [5.48, 4.354, 23.916], [6.956, 7.317, 20.201], [6.91, 4.693, 20.325], [0.23, 7.854, 23.905], [4.423, 8.754, 19.187], [10.228, 7.009, 19.397], [1.603, 7.852, 22.435], [7.907, 1.191, 12.864], [8.288, 4.352, 23.967], [6.871, 10.16, 17.793], [0.229, 4.347, 23.913], [2.057, 0.425, 15.392], [3.686, 1.03, 19.014], [2.67, 1.289, 17.225], [0.35, 2.53, 19.766], [1.098, 2.124, 17.951], [6.852, 7.846, 22.437], [6.229, 7.043, 17.284], [2.716, 2.604, 22.155], [1.458, 0.844, 20.356], [5.58, 4.52, 18.188], [2.863, 7.469, 14.239], [0.191, 2.594, 21.957], [4.658, 2.822, 19.319], [7.97, 6.097, 22.145], [8.146, 5.664, 18.077], [5.437, 2.61, 21.956], [6.853, 0.851, 22.437], [2.716, 9.602, 22.144], [5.373, 8.981, 17.534], [5.479, 0.853, 23.904], [2.363, 8.964, 16.125], [2.727, 9.728, 19.788], [8.29, 7.844, 23.965], [9.062, 1.733, 19.123], [7.965, 2.603, 22.15], [3.039, 7.855, 23.962], [3.718, 3.055, 17.322], [4.186, 2.603, 23.542], [8.306, 2.972, 16.988], [1.6, 0.851, 22.438], [1.94, 9.693, 17.915], [3.039, 0.85, 23.963], [2.022, 7.917, 20.333], [0.188, 9.602, 21.952], [5.48, 7.852, 23.908], [8.665, 6.158, 20.097], [3.983, 5.038, 16.938], [3.039, 4.355, 23.972], [4.188, 6.102, 23.541], [1.489, 6.083, 19.578], [5.439, 9.597, 21.949], [9.707, 9.856, 17.172], [7.936, 0.857, 15.36], [4.569, 5.624, 15.031], [0.195, 6.097, 21.958], [1.484, 4.233, 20.333], [0.23, 0.846, 23.911], [7.962, 9.599, 22.155], [9.969, 8.406, 16.293], [8.643, 4.084, 15.685], [7.558, 6.409, 16.846], [3.909, 7.549, 16.356], [0.761, 5.036, 17.951], [5.388, 7.96, 14.284], [3.378, 6.059, 18.554], [3.162, 7.897, 11.55], [0.816, 5.562, 16.536], [8.971, 9.522, 12.075], [0.944, 10.443, 14.09], [8.623, 3.055, 14.287], [2.143, 5.144, 15.928], [10.096, 1.04, 14.153], [4.078, 10.107, 16.544], [4.319, 7.128, 14.844], [9.378, 4.191, 19.917], [6.442, 2.091, 19.302], [10.132, 5.057, 15.72], [0.548, 8.955, 14.981], [8.643, 1.53, 14.207], [1.89, 7.153, 12.77], [8.486, 7.504, 16.336], [0.803, 7.156, 16.628]]}, "structure_after_r2SCAN": {"cell_angstrom": [10.5, 10.5, 29.0], "elements": "Si O Si O O Si Si O Si O O O O Si O Si O O O O Si O Si O O Si Si Si O O O O Si O O Si O O O Si O O O Si O Si O O O O O O O Si Si O O O O O O O Si Si Si O Si O O Si O O Hf Hf Hf Hf Hf O O O Hf Hf O Hf Hf O O O O O O Hf O O O O O O Hf Hf O Hf O O O O O O Hf O O O Hf O Hf O Hf Hf O O O O O Hf O Hf O O O O O Hf Hf O Hf Hf O O O O O O O O Al Al P O O O O O P O Al O O O O P O O O O P Al O O", "tags": "111100101001000000000101111000010101001010100010101100110001111111110011222122222111221121121212111112121112121222121121221212121221122121112122111111111111111111111111", "positions_angstrom": [[7.128, 4.784, 8.821], [4.798, 2.91, 11.69], [0.818, 1.973, 10.803], [1.883, 9.78, 12.747], [0.617, 8.298, 5.519], [5.634, 7.336, 8.2], [5.514, 4.313, 11.191], [6.863, 6.361, 8.65], [9.65, 8.194, 11.287], [8.092, 10.269, 7.596], [0.619, 5.64, 5.655], [4.826, 7.708, 9.568], [3.835, 1.949, 5.029], [0.667, 4.243, 6.485], [4.625, 6.351, 7.374], [8.202, 0.136, 6.001], [4.425, 3.103, 7.27], [7.179, 9.641, 5.189], [0.771, 4.534, 8.084], [8.822, 2.155, 8.23], [4.677, 1.736, 8.109], [5.866, 4.105, 9.602], [8.435, 2.931, 6.863], [2.215, 9.572, 9.98], [6.896, 4.819, 11.914], [3.838, 6.759, 10.452], [3.831, 1.702, 11.103], [1.352, 7.004, 6.115], [7.817, 1.752, 5.878], [5.42, 7.312, 5.028], [9.778, 3.491, 6.163], [10.2, 8.942, 9.895], [3.579, 0.453, 5.672], [10.074, 1.382, 11.642], [2.006, 3.444, 6.052], [2.844, 9.564, 11.484], [9.753, 10.49, 5.521], [1.272, 7.04, 7.749], [7.354, 5.088, 15.813], [5.799, 8.831, 5.594], [4.112, 0.115, 11.509], [2.869, 7.014, 5.567], [2.268, 1.834, 11.541], [7.788, 0.97, 8.644], [6.238, 1.427, 8.433], [0.658, 9.84, 6.017], [8.389, 4.722, 9.821], [2.009, 0.063, 5.462], [0.348, 6.028, 10.144], [0.725, 9.852, 7.626], [7.961, 0.615, 10.202], [8.466, 7.057, 11.134], [3.978, 0.544, 7.25], [3.627, 3.347, 5.875], [0.5, 4.963, 11.413], [0.722, 1.064, 9.463], [5.976, 8.555, 7.187], [4.214, 4.76, 5.276], [7.401, 4.099, 7.386], [1.715, 5.412, 12.347], [0.323, 7.693, 12.244], [3.888, 1.837, 9.502], [8.292, 5.434, 11.299], [1.299, 5.873, 8.862], [8.722, 0.493, 11.62], [4.547, 5.616, 11.331], [0.811, 9.946, 9.231], [9.559, 4.925, 12.163], [4.566, 9.791, 5.111], [4.319, 6.324, 5.771], [0.685, 3.553, 10.641], [2.792, 5.97, 9.508], [6.736, 4.009, 22.51], [9.323, 2.256, 23.609], [4.073, 9.258, 23.601], [8.34, 0.48, 17.429], [9.325, 9.255, 23.606], [8.176, 0.509, 24.034], [5.327, 5.757, 22.026], [2.605, 5.758, 22.221], [1.489, 4.009, 22.512], [5.2, 5.605, 19.893], [4.116, 4.071, 20.468], [7.714, 3.16, 18.929], [9.322, 5.754, 23.608], [5.367, 4.011, 23.985], [6.852, 6.986, 20.266], [6.82, 4.368, 20.39], [0.116, 7.511, 23.975], [4.344, 8.495, 19.238], [10.157, 6.683, 19.483], [1.489, 7.509, 22.505], [7.848, 1.079, 12.875], [8.175, 4.009, 24.036], [6.822, 9.854, 17.798], [0.116, 4.004, 23.982], [1.984, 0.185, 15.469], [3.572, 0.738, 19.082], [2.582, 1.028, 17.304], [0.24, 2.202, 19.845], [1.004, 1.842, 18.024], [6.738, 7.504, 22.506], [6.178, 6.774, 17.312], [2.602, 2.261, 22.225], [1.352, 0.507, 20.417], [5.506, 4.238, 18.245], [2.82, 7.262, 14.264], [0.078, 2.251, 22.026], [4.556, 2.517, 19.374], [7.857, 5.755, 22.215], [8.074, 5.386, 18.142], [5.324, 2.267, 22.025], [6.74, 0.509, 22.507], [2.602, 9.259, 22.213], [5.306, 8.692, 17.594], [5.365, 0.51, 23.974], [2.326, 8.706, 16.182], [2.614, 9.401, 19.852], [8.176, 7.501, 24.034], [8.957, 1.434, 19.161], [7.852, 2.26, 22.22], [2.926, 7.512, 24.032], [3.621, 2.787, 17.378], [4.073, 2.26, 23.611], [8.265, 2.711, 17.025], [1.487, 0.508, 22.507], [1.849, 9.374, 17.966], [2.926, 0.507, 24.032], [1.954, 7.577, 20.395], [0.075, 9.26, 22.021], [5.367, 7.509, 23.978], [8.589, 5.84, 20.183], [3.948, 4.767, 16.976], [2.925, 4.012, 24.042], [4.074, 5.759, 23.611], [1.421, 5.75, 19.646], [5.325, 9.254, 22.018], [9.648, 9.634, 17.145], [7.857, 0.649, 15.36], [4.495, 5.356, 15.032], [0.082, 5.754, 22.028], [1.384, 3.893, 20.39], [0.116, 0.504, 23.98], [7.849, 9.256, 22.224], [9.929, 8.153, 16.33], [8.621, 3.85, 15.758], [7.516, 6.145, 16.908], [3.869, 7.267, 16.382], [0.691, 4.772, 17.988], [5.342, 7.683, 14.298], [3.312, 5.762, 18.591], [3.146, 7.844, 11.564], [0.774, 5.32, 16.585], [8.929, 9.457, 12.018], [0.89, 10.212, 14.17], [8.656, 2.851, 14.339], [2.1, 4.9, 15.984], [10.022, 0.777, 14.142], [4.01, 9.827, 16.605], [4.27, 6.864, 14.865], [9.282, 3.882, 19.97], [6.339, 1.791, 19.283], [10.099, 4.826, 15.749], [0.504, 8.691, 14.995], [8.595, 1.332, 14.239], [1.845, 7.091, 12.79], [8.458, 7.234, 16.414], [0.759, 6.91, 16.678]]}, "run_times": ["melt and quench of 2 cells with the learned potential PET-MAD, 64 runs (168 atoms): 2,604 to 7,128 s each on 4 vCPUs (AMD EPYC, Intel Xeon).", "r²SCAN relaxation, 127 runs (168 atoms): 114 to 1,436 s each on 16 vCPUs (AMD EPYC, Intel Xeon).", "HSE06 single point, 4 runs (168 atoms): 409 to 771 s each on 16 vCPUs (AMD EPYC, Intel Xeon)."]}